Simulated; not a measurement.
{"formula": "Al2O3", "space_group": "R-3c", "property": "point defect", "of": {"defect": "interstitial Cu"}, "method": {"name": "DD-RSH-CAM supercell at one k-point, with the atoms relaxed from where r²SCAN left them after a search in PBEsol, and corrected for its size, with r²SCAN's changes of energy in a larger supercell of 190 atoms", "program": "VASP 6.6.1, with our DFT code for the band gap and the permittivities, and pydefect 0.10.1 for the correction", "known_error": "Only four levels of V to Ni in semiconductors were checked, which were 0.5 eV from measured ones on average and up to 1.2; those tests had no larger supercell and no relaxation in the hybrid. This method failed a later check on impurities of many sorts, though it would have passed without the cases in Ge. It missed 6 of 24 measured levels, and we allowed at most a fifth. With each missed one put at a band edge, it was off by 19% of the gap on average, and a guess of mid-gap by 28%. That leaves out 82 more, which it hadn't settled or hadn't been run for. Of the 17 in hosts other than Ge it missed 3, and was off by 14%, against that guess's 25%."}, "notes": ["Charges from +3 to −3 were calculated, in a supercell of 80 atoms whose images lie 9.5 Å apart. There, at one mean-value k-point, away from Γ, VASP relaxed 18 defect structures with PBEsol, and then, with r²SCAN, the best at each charge that the defect held. A relaxation stops, often at its first step in the second functional, once it is predicted to gain under 4 meV more in the first or 8 meV in the second, and that gain is counted. One that runs out of steps may have up to 50 meV left. The size correction (after Kumagai and Oba) uses a static permittivity of 9.3 to 11.3 by axis.", "A charge more negative than −1 would be unusual for this defect, and isn't counted. Its last electrons may be trapped on the host's atoms beside it.", "Where Cu has a partly filled d or f shell, its levels are less sure, since its starting structures and spins come from semilocal functionals, and a hybrid too can misplace such a shell.", "No charge more positive than +3 was calculated, though it may reach one, so a level may be missing. Each charge's spin was chosen at a k-point that splits degenerate levels, and in PBEsol unless another came close there, so a higher one may be the true one. Only its likeliest places were calculated, so a lower one may have been missed. Only the nearest neighbours are listed, so longer bonds may be left out.", "In our tests on nine oxides of Zn, Cd or main-group metals, DD-RSH-CAM's gap was always wider than the measured one, by 0.7 eV on average. So this gap may be too wide, and levels may lie nearer one edge or both than is given.", "The remaining notes are on the crystal's structure and ground state.", "The gap in r²SCAN is typically 20 to 30% too narrow, by our tests."], "caution": "Some of these results are doubtful; see the notes after them.", "values": {"host_band_gap_eV": 10.05, "stable_charges": [3, 2, 1, -1], "further_charges_may_be_stable": true, "transition_levels": [{"charges": "+3/+2", "above_valence_band_eV": 1.63, "below_conduction_band_eV": 8.43}, {"charges": "+2/+1", "above_valence_band_eV": 4.99, "below_conduction_band_eV": 5.07}, {"charges": "+1/-1", "above_valence_band_eV": 8.8, "below_conduction_band_eV": 1.25}], "capture_of_a_carrier": {"charge_before": 2, "captures": "electron", "zero_phonon_line_eV": 5.07, "relaxation_energy_eV": 1.62, "mean_phonon_energy_meV": 91, "huang_rhys_factor": 17.9, "classical_barrier_to_nonradiative_capture_eV": 1.84, "emission_peak_if_radiative_eV": 3.45, "emission_width_at_300_K_eV": 0.93}}, "structure": {"cell": {"a": 4.759, "c": 12.995}, "sites": [["Al", "12c", 0, 0, 0.1481], ["O", "18e", 0.3064, 0, 0.25]], "relaxed_in": "r²SCAN", "starting_structure": "a measured one from the Crystallography Open Database"}, "ground_state": {"method": "r²SCAN", "program": "our DFT code", "energy_above_hull_meV_per_atom": 0, "magnetic_order": "none"}, "notes_on_the_results": {"notes": ["VASP then relaxed the perfect cell and eight of the defect's structures in DD-RSH-CAM, on the same lattice. The perfect cell's atoms hardly moved. The valence-band top is the perfect cell's highest level, moved by r²SCAN's step from its k-point to the true top. The gap of 10.05 eV is DD-RSH-CAM's by our DFT code on r²SCAN's structure, less the 0.01 eV by which relaxing narrowed it at the cell's k-point. DD-RSH-CAM's share of exact exchange falls from 100% at short range to 33% at long range, which is the inverse of the crystal's electronic permittivity, and is half way between at 0.3 Å.", "With r²SCAN, VASP also relaxed the states that are stable or nearly so in a larger supercell, of 190 atoms whose images lie 12.7 Å apart, and corrected them likewise. That changed their energies by −0.06 eV at +3, −0.01 eV at +2, −0.02 eV at +1, −0.16 eV at 0, −0.15 eV at −1 and −0.28 eV at −2. DD-RSH-CAM wasn't run in that cell, and its energies at those charges are given the same changes. A still larger cell might move a level by up to as much again, either way.", "As the Fermi level rises through the gap, the defect's charge seems to go from +3 to +2, then +1, then −1, then −2. (+3/+2) lies 1.63 eV above the valence-band top and 8.43 eV below the conduction-band bottom. (+2/+1) lies 4.99 eV above the valence-band top and 5.07 eV below the conduction-band bottom. (+1/−1) lies 8.80 eV above the valence-band top and 1.25 eV below the conduction-band bottom. It takes more than one electron at once (negative U), and there the charge 0 lies 0.29 eV higher. (−1/−2) isn't settled, and came out 9.43 eV above the valence-band top and 0.62 eV below the conduction-band bottom.", "Counting from the valence-band top, the study from r²SCAN's energies, in HSE06's gap of 8.1 eV, has (+3/+2) at 1.25 eV; (+2/+1) at 2.89 eV; (+1/0) at 6.64 eV; (0/−1) unsettled at 7.83 eV. That puts (+3/+2) 6.84 eV, (+2/+1) 5.20 eV and (+1/0) 1.45 eV below HSE06's conduction-band bottom. That study's energy at a charge of 0 isn't plain r²SCAN's, whose self-interaction tends to spread a carrier. The trapped electron's energy is taken from its orbital, as calculated in the same structure without that carrier. Not all of that study's levels are settled.", "At a charge of +1, it has 6 O at 2.03 to 2.08 Å and 2 Al at 2.19 Å. At a charge of +2, with one unpaired electron and 83% of the atoms' spin on one Cu, it has 6 O at 1.91 to 2.01 Å and 2 Al at 2.26 Å. At a charge of −1, it has 6 O at 2.07 to 2.50 Å and 4 Al at 2.18 to 2.34 Å, and one O atom has moved 1.2 Å away from it. At a charge of +3, with two unpaired electrons and 61% of the atoms' spin on one Cu, it has 6 O at 1.89 Å and 2 Al at 2.29 Å. At a charge of −2, with one unpaired electron and 62% of the atoms' spin on one Cu, one Al and one O, it has 2 O at 2.03 to 2.06 Å and 4 Al at 2.18 to 2.34 Å, and one O atom has moved 1.4 Å away from it.", "At a charge of −3 it can rearrange, but the best such structure that was found misses being stable by 0.45 eV where it comes nearest: it has 3 O at 2.05 to 2.44 Å and 4 Al at 2.21 to 2.29 Å, and 2 O atoms have moved 1.1 to 1.3 Å away from it.", "The defect's own relaxation in DD-RSH-CAM gained 0.10 eV at +3, 0.04 eV at +2, 0.03 eV at +1, 0.16 eV at 0, 0.13 eV at −1, 0.17 eV at −2 and 0.13 eV at −3. With self-interaction taken out, the study in r²SCAN traps an electron 1.45 eV from the conduction-band bottom, at a charge of 0. Methods can differ by half an eV or more on such a carrier, even on one structure.", "At a charge of +2 the defect can capture an electron from the conduction-band bottom, which frees 5.07 eV. The atoms then move, by 1.3 amu^½ Å in mass-weighted distance, and give 1.62 eV to phonons, so the emission peaks at 3.45 eV. Of that relaxation, 0.54 eV is the correction for the cell's size, mostly for the ions' polarisation beyond it. The motion and its forces are only those within the cell. By the forces that set off that motion, the phonons' mean energy is 91 meV, and so the Huang–Rhys factor is 18. That makes the band 0.90 eV wide at half its height in the cold, and 0.93 eV at 300 K. The two states' parabolas cross 1.8 eV up, which is the classical barrier to capture without light. Any error in DD-RSH-CAM's gap passes into these energies. Stiff modes rule the phonons' mean energy, so the Huang–Rhys factor is a lower bound. This isn't the light of a transition within Cu's own d or f shells, which wasn't calculated. This hybrid's light wasn't checked against measurement.", "This defect has no settled list of stable charges in r²SCAN or HSE06, so the functionals aren't compared on those, or on whether it has donor or acceptor levels. Of the levels that can be compared, (+2/+1) differs most: r²SCAN, HSE06 and DD-RSH-CAM put it 36%, 34% and 50% of the way up their gaps, and differ by 16% of the gap. Levels that aren't settled in r²SCAN or HSE06 are left out of this comparison, and the functionals may differ more on those. These results aren't independent: each hybrid starts from r²SCAN's structures and spins and tries no other charge, and r²SCAN takes HSE06's band edges.", "Across a series of dopants between the atoms in this crystal, r²SCAN, HSE06 and DD-RSH-CAM agree on the trend of the levels that all three give as values. Among 8 dopants, 30 pairs of those levels have the same charges and lie at least 5% of the gap apart in some functional, and all three put 30 of these pairs in the same order. That leaves out any level that one of them doesn't settle, on which they may agree less. On whether a dopant can turn positive, negative, both or neither anywhere in the gap, they agree for 8 of the 8 whose stable charges all three give."]}, "run_times": {"this_property": ["Our DFT code, r²SCAN DFPT permittivity and Born charges with their ground state (10 atoms, 100 k-points, further k-points of its own for the field's response): 6 s on 4 vCPUs (AMD EPYC 9R45).", "Our DFT code, RPA@r²SCAN dielectric matrix at one q-point with its ground state (10 atoms, 9 k-points, 763 empty bands, 150 eV screening cutoff): 12 s on 4 vCPUs (Intel Xeon).", "Our DFT code, DD-RSH-CAM single point (10 atoms, 4×4×4 k-mesh): 7 s on 16 vCPUs (AMD EPYC).", "Our DFT code, DD-RSH-CAM's screened stand-in single point with band energies (10 atoms, 4×4×4 k-mesh, bands at 1 k-point): 6 s on 16 vCPUs (AMD EPYC).", "Our DFT code, r²SCAN single point (10 atoms, 100 k-points): 6 s on 4 vCPUs (Intel Xeon).", "Our DFT code, HSE06 single point with band energies (10 atoms, 4×4×4 k-mesh, bands at 1 k-point): 9 s on 16 vCPUs (AMD EPYC).", "Our DFT code, r²SCAN single point with band energies (10 atoms, 6×6×6 k-mesh, bands at 4 k-points): 5 s on 4 vCPUs (Intel Xeon).", "Our DFT code, r²SCAN DFPT Γ-point phonons, permittivity and Born charges with their ground state (10 atoms, 100 k-points, further k-points of its own for the field's response): 9 s on 16 vCPUs (AMD EPYC).", "pydefect, finite-size charge corrections, 40 runs: 1 to 4 s each on 4 vCPUs, summing to 95 s.", "Its runs, timed or not, include those on the perfect crystal, and the semilocal search for the defect's structures."]}}